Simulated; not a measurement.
{"material": "Sc on AlP(001)", "family": "semiconductors under one contact", "design": {"semiconductor": "AlP", "face": "(001)", "contact": "Sc"}, "name": "Sc on AlP(001)", "semiconductor": "AlP", "semiconductor_face": "(001)", "contact": "Sc", "contact_structure": "hcp", "contact_space_group": "P6_3/mmc", "spin": "none, so any magnetic order is left out", "terminating_element": null, "segregated_element": null, "method": "Periodic cells of alternating semiconductor and contact, each with two interfaces and its own orientation of the contact, which takes the strain. The learned potential PET-MAD chose each cell's endings and arrangement. Our DFT code then relaxed all but the semiconductor's middle in r²SCAN (PAW, 480 eV). A barrier joins r²SCAN's Fermi level to the bulk's HSE06 band edges through the electrostatic potential in that middle, with spin–orbit coupling in the valence edge. It and the interface energy are means of the cell's two interfaces. The interface energy is against the bulk semiconductor and the strained contact, whose strain energy is the learned potential's, at the chemical potentials given, which are in the middle of any range that is left free, and against the pure element for any added atoms. That with no reservoir has each cell at the potentials that favour it least, of those that the two crystals allow. A relaxation has settled once its forces are under 0.12 eV/Å and the next step promises under 0.03 eV, or once they are under 0.35 eV/Å and two steps have gained under 0.03 eV.", "check_against_measurements": {"summary": "The calculated electron barriers were compared with 84 published values, for cleanly laid metals and a few silicides on 16 semiconductors, and their difference between two semiconductors under one contact was 0.42 eV off (root mean square), or 0.38 eV without two partly finished cases. Diamond, SiC, GaN and ZnO were then set aside, as their barriers had been 0.6 to 1.2 eV off in separate checks of changing the contact, and on the other eleven it was 0.30 eV off, against 0.58 eV for predicting none, with barriers that were 0.16 eV too low on average, and nearly 0.4 eV on ZnS, ZnTe and CdTe. The difference between two contacts on one III–V crystal was worse than predicting none, and so was that between two nitrides or other such compounds on Si or Ge. On Ge, counting a later comparison, six of the seven contacts that were calculated under 0.35 eV measure 0.49 to 0.60. The ordered alloys, InAs, GaSb, AlSb, AlP, BP, BAs, BeTe, CdSe, the polar faces of CdS, compound contacts on any of these but Si and Ge, hole barriers, interface energies and the effect of changing the face are unchecked.", "properties": {"electron barrier": {"bar": "missed, with an error in a change of 0.42 eV, against a bar of 0.40 and 1.50 for predicting no change, once two partly finished cases are counted", "least_change_taken_as_resolved": "0.45 eV"}}, "failed": {"a barrier's change between two contacts on one III–V crystal": "an error in a change of 0.22 eV, against a bar of 0.40 and 0.17 for predicting no change", "a barrier's change between two nitrides or other such compounds on Si or Ge": "an error in a change of 0.36 eV, against a bar of 0.40 and 0.26 for predicting no change"}}, "notes": ["every interface is clean and at 0 K; the search lets the outer 3 to 4 Å of each crystal mix, which for a reactive metal can take up most or all of the contact, as that may be only 11 Å thick", "the search is short and can miss the lowest arrangement, and the barriers have no image lowering or band bending", "the k-mesh is shifted to leave out the zone's centre, so states at a band's very edge aren't sampled; a negative barrier means that the Fermi level lies in the band, and its size is rough", "VASP supplied the band edges' small steps from the k-mesh to the true extrema, and the spin–orbit shift"], "caution": "Some of these results are doubtful; see the notes after them.", "electron_barrier_eV": 0.3, "hole_barrier_eV": 1.95, "hse06_band_gap_eV": 2.26, "interface_energy_J_per_m2": -1.68, "interface_energy_with_no_reservoir_J_per_m2": -1.08, "values_are": "means over the cells", "cells_without_a_result": 0, "barrier_standard_error_eV": 0.13, "barrier_standard_error_is": "from the difference between a cell's two interfaces", "chemical_potentials_against_the_elements_eV": {"Al": -0.75, "P": -0.75, "Sc": 0.0}, "cells": [{"contact_face": "(10-10)", "contact_strains_percent": [5.5, -1.4], "area_angstrom2": 89.8, "formula": "Al54P63Sc44", "electron_barrier_eV": 0.33, "hole_barrier_eV": 1.93, "interface_energy_J_per_m2": -1.69, "rough_electron_barriers_at_the_semiconductors_upper_and_lower_faces_from_the_field_in_its_middle_eV": [0.55, 0.11], "k_mesh": [6, 2, 1], "largest_force_eV_per_angstrom": 0.104, "relaxation_settled": true, "thickest_mixed_layer_angstrom": 5.7, "contact_atoms": 44, "contact_atoms_over_3.6_angstrom_from_the_semiconductors": 7, "structure_from_the_learned_potential": {"lattice_angstrom": [[3.869, 3.869, 0.0], [-11.608, 11.608, 0.0], [-4.312, 7.012, 37.753]], "species": ["P", "Sc", "Sc", "Sc", "Sc", "Sc", "Al", "Sc", "Sc", "Sc", "Sc", "P", "P", "Sc", "Al", "P", "P", "Sc", "Sc", "Sc", "P", "P", "Sc", "Al", "Al", "Al", "Sc", "Sc", "Al", "P", "P", "P", "P", "P", "P", "Al", "Al", "Al", "Al", "Al", "Al", "P", "P", "P", "P", "P", "P", "Al", "Al", "Al", "Al", "Al", "Al", "P", "P", "P", "P", "P", "P", "Al", "Al", "Al", "Al", "Al", "Al", "P", "P", "P", "P", "P", "P", "Al", "Al", "Al", "Al", "Al", "Al", "P", "P", "P", "P", "P", "P", "Al", "Al", "Al", "Al", "Al", "Al", "P", "P", "P", "P", "P", "P", "Al", "Al", "Al", "Al", "Al", "Al", "P", "P", "P", "P", "P", "P", "Al", "Al", "Al", "Al", "Al", "Al", "P", "P", "P", "P", "P", "P", "Al", "Al", "Al", "Al", "Al", "Al", "P", "P", "P", "Sc", "Sc", "Sc", "P", "Sc", "Sc", "Sc", "Sc", "Sc", "P", "P", "P", "P", "Sc", "Sc", "Sc", "Sc", "Sc", "Sc", "Sc", "Sc", "Sc", "Sc", "Sc", "Sc", "Sc", "Sc", "Sc", "Sc", "Sc", "Sc", "Sc", "Sc"], "cartesian_positions_angstrom": [[-9.212, 10.065, -17.0], [-5.283, 11.402, -16.869], [-0.627, 7.077, -16.78], [-2.957, 9.369, -16.558], [1.55, 5.005, -16.411], [-7.653, 14.649, -16.322], [-7.988, 11.937, -16.029], [1.078, 1.974, -15.706], [-1.383, 3.917, -15.566], [-5.977, 8.528, -15.304], [-3.679, 6.087, -14.822], [-1.773, 8.048, -14.748], [-4.315, 10.797, -14.696], [-9.025, 9.548, -14.356], [-6.65, 11.066, -13.901], [1.025, 3.814, -13.767], [-10.477, 11.645, -13.822], [-0.233, 6.272, -13.729], [-8.289, 13.46, -13.308], [-0.804, 1.604, -13.173], [-4.987, 7.551, -12.989], [-2.271, 4.208, -12.976], [-2.97, 9.521, -13.0], [-6.998, 8.89, -12.431], [-0.225, 3.997, -11.63], [-0.502, 8.005, -11.447], [-9.752, 11.4, -11.331], [-5.748, 11.674, -11.261], [-3.423, 7.596, -11.156], [-7.72, 13.448, -10.561], [0.041, 1.882, -10.51], [-7.747, 9.762, -10.329], [-3.915, 9.791, -10.293], [0.016, 5.906, -10.292], [-3.875, 5.763, -9.884], [1.997, 2.015, -9.042], [-1.84, 1.94, -8.995], [-5.842, 9.601, -8.874], [-5.879, 13.519, -8.86], [-2.073, 9.738, -8.773], [-1.835, 5.765, -8.756], [-9.696, 11.664, -7.622], [1.957, 3.881, -7.605], [-5.829, 11.582, -7.537], [-1.868, 3.791, -7.504], [-1.935, 7.748, -7.484], [-5.836, 7.769, -7.433], [-3.904, 11.615, -6.114], [-7.772, 11.609, -6.161], [-3.842, 3.871, -6.144], [-3.862, 7.732, -6.115], [-0.007, 0.007, -6.171], [0.046, 3.861, -6.144], [-7.738, 9.673, -4.788], [-7.738, 13.542, -4.788], [-3.869, 5.804, -4.788], [-3.869, 9.673, -4.788], [0.0, 1.935, -4.788], [0.0, 5.804, -4.788], [-1.935, 9.673, -3.42], [-5.804, 9.673, -3.42], [1.935, 5.804, -3.42], [-1.935, 5.804, -3.42], [-5.804, 13.542, -3.42], [-9.673, 13.542, -3.42], [-5.804, 7.738, -2.052], [-5.804, 11.608, -2.052], [-1.935, 3.869, -2.052], [-1.935, 7.738, -2.052], [-9.673, 11.608, -2.052], [1.935, 3.869, -2.052], [-3.869, 3.869, -0.684], [-3.869, 7.738, -0.684], [0.0, 0.0, -0.684], [0.0, 3.869, -0.684], [-7.738, 7.738, -0.684], [-7.738, 11.608, -0.684], [-3.869, 5.804, 0.684], [-3.869, 9.673, 0.684], [0.0, 1.935, 0.684], [0.0, 5.804, 0.684], [-7.738, 9.673, 0.684], [-7.738, 13.542, 0.684], [1.935, 5.804, 2.052], [-1.935, 5.804, 2.052], [-5.804, 13.542, 2.052], [1.935, 1.935, 2.052], [-5.804, 5.804, 2.052], [-5.804, 9.673, 2.052], [-1.935, 3.869, 3.42], [-1.935, 7.738, 3.42], [-9.673, 11.608, 3.42], [1.935, 3.869, 3.42], [-5.804, 7.738, 3.42], [-5.804, 11.608, 3.42], [0.0, 0.0, 4.788], [0.0, 3.869, 4.788], [-7.738, 7.738, 4.788], [-7.738, 11.608, 4.788], [-3.869, 3.869, 4.788], [-3.869, 7.738, 4.788], [0.024, 1.94, 6.135], [-0.023, 5.816, 6.138], [-7.728, 9.657, 6.192], [-7.672, 13.533, 6.122], [-3.934, 5.802, 6.189], [-3.892, 9.681, 6.241], [-9.601, 13.534, 7.426], [-1.934, 1.977, 7.446], [-1.963, 5.779, 7.483], [-5.791, 13.536, 7.546], [-5.847, 9.656, 7.631], [-5.834, 5.819, 7.647], [2.041, 3.89, 8.718], [-9.66, 11.648, 8.842], [-1.992, 7.65, 8.9], [-1.839, 3.87, 8.888], [-5.925, 11.637, 9.015], [-5.842, 7.76, 9.162], [0.23, 3.382, 10.052], [0.015, 7.479, 10.106], [0.017, 0.509, 10.12], [-4.048, 11.287, 10.394], [-7.902, 11.956, 10.367], [-3.754, 7.653, 10.525], [-3.942, 5.422, 11.593], [0.519, 5.649, 11.587], [-7.823, 14.06, 11.572], [-5.808, 9.28, 11.819], [-1.495, 4.169, 12.249], [-2.58, 9.898, 12.384], [-7.877, 10.679, 12.478], [-5.827, 12.45, 12.989], [-9.475, 12.686, 13.077], [2.376, 4.502, 13.121], [-0.475, 7.384, 13.461], [-3.801, 7.328, 13.451], [0.259, 2.829, 13.876], [-2.222, 5.455, 14.344], [-4.604, 9.894, 14.18], [-7.242, 14.409, 14.238], [-6.478, 7.982, 15.096], [-8.747, 10.454, 15.286], [-1.839, 3.242, 15.55], [0.423, 0.969, 15.688], [-4.257, 5.552, 15.928], [-5.607, 11.137, 16.33], [-7.984, 13.34, 16.462], [1.205, 3.974, 16.317], [-1.141, 6.388, 16.578], [-3.466, 8.783, 16.392], [-7.617, 9.182, 18.126], [-9.916, 11.386, 18.249], [-0.729, 2.026, 18.25], [-3.032, 4.504, 18.558], [-5.414, 6.929, 18.367], [-6.876, 12.185, 19.278], [2.402, 2.841, 19.347], [0.079, 5.03, 19.21], [-2.244, 7.655, 19.258], [-4.584, 9.981, 19.299]]}, "structure_relaxed_in_r2scan": {"lattice_angstrom": [[3.869, 3.869, 0.0], [-11.608, 11.608, 0.0], [-4.318, 7.026, 37.729]], "species": ["P", "Sc", "Sc", "Sc", "Sc", "Sc", "Al", "Sc", "Sc", "Sc", "Sc", "P", "P", "Sc", "Al", "P", "P", "Sc", "Sc", "Sc", "P", "P", "Sc", "Al", "Al", "Al", "Sc", "Sc", "Al", "P", "P", "P", "P", "P", "P", "Al", "Al", "Al", "Al", "Al", "Al", "P", "P", "P", "P", "P", "P", "Al", "Al", "Al", "Al", "Al", "Al", "P", "P", "P", "P", "P", "P", "Al", "Al", "Al", "Al", "Al", "Al", "P", "P", "P", "P", "P", "P", "Al", "Al", "Al", "Al", "Al", "Al", "P", "P", "P", "P", "P", "P", "Al", "Al", "Al", "Al", "Al", "Al", "P", "P", "P", "P", "P", "P", "Al", "Al", "Al", "Al", "Al", "Al", "P", "P", "P", "P", "P", "P", "Al", "Al", "Al", "Al", "Al", "Al", "P", "P", "P", "P", "P", "P", "Al", "Al", "Al", "Al", "Al", "Al", "P", "P", "P", "Sc", "Sc", "Sc", "P", "Sc", "Sc", "Sc", "Sc", "Sc", "P", "P", "P", "P", "Sc", "Sc", "Sc", "Sc", "Sc", "Sc", "Sc", "Sc", "Sc", "Sc", "Sc", "Sc", "Sc", "Sc", "Sc", "Sc", "Sc", "Sc", "Sc", "Sc"], "cartesian_positions_angstrom": [[-9.209, 10.05, -17.021], [-5.31, 11.399, -16.847], [-0.607, 7.078, -16.806], [-2.96, 9.387, -16.536], [1.592, 5.014, -16.31], [-7.611, 14.645, -16.255], [-8.028, 11.93, -16.035], [1.068, 1.963, -15.667], [-1.367, 3.909, -15.47], [-5.973, 8.524, -15.299], [-3.736, 6.128, -14.924], [-1.783, 8.038, -14.743], [-4.307, 10.817, -14.686], [-9.016, 9.593, -14.338], [-6.646, 11.074, -13.913], [1.03, 3.798, -13.744], [-10.48, 11.646, -13.756], [-0.188, 6.302, -13.731], [-8.292, 13.456, -13.297], [-0.805, 1.592, -13.153], [-4.97, 7.533, -12.966], [-2.267, 4.216, -12.898], [-2.958, 9.534, -12.994], [-6.978, 8.882, -12.446], [-0.247, 4.003, -11.626], [-0.499, 8.019, -11.473], [-9.791, 11.429, -11.281], [-5.766, 11.669, -11.278], [-3.46, 7.629, -11.123], [-7.733, 13.431, -10.562], [0.044, 1.904, -10.494], [-7.733, 9.734, -10.346], [-3.927, 9.812, -10.276], [0.015, 5.921, -10.306], [-3.88, 5.762, -9.889], [2.001, 2.021, -9.053], [-1.842, 1.934, -9.013], [-5.857, 9.608, -8.878], [-5.878, 13.496, -8.89], [-2.071, 9.749, -8.787], [-1.832, 5.762, -8.782], [-9.69, 11.648, -7.64], [1.964, 3.881, -7.595], [-5.828, 11.583, -7.532], [-1.872, 3.794, -7.511], [-1.936, 7.749, -7.49], [-5.832, 7.773, -7.427], [-3.909, 11.616, -6.128], [-7.776, 11.606, -6.181], [-3.842, 3.873, -6.162], [-3.858, 7.731, -6.13], [0.01, 0.005, -6.192], [0.047, 3.86, -6.163], [-7.738, 9.673, -4.788], [-7.738, 13.542, -4.788], [-3.869, 5.804, -4.788], [-3.869, 9.673, -4.788], [0.0, 1.935, -4.788], [0.0, 5.804, -4.788], [-1.935, 9.673, -3.42], [-5.804, 9.673, -3.42], [1.935, 5.804, -3.42], [-1.935, 5.804, -3.42], [-5.804, 13.542, -3.42], [-9.673, 13.542, -3.42], [-5.804, 7.738, -2.052], [-5.804, 11.608, -2.052], [-1.935, 3.869, -2.052], [-1.935, 7.738, -2.052], [-9.673, 11.608, -2.052], [1.935, 3.869, -2.052], [-3.869, 3.869, -0.684], [-3.869, 7.738, -0.684], [0.0, 0.0, -0.684], [0.0, 3.869, -0.684], [-7.738, 7.738, -0.684], [-7.738, 11.608, -0.684], [-3.869, 5.804, 0.684], [-3.869, 9.673, 0.684], [0.0, 1.935, 0.684], [0.0, 5.804, 0.684], [-7.738, 9.673, 0.684], [-7.738, 13.542, 0.684], [1.935, 5.804, 2.052], [-1.935, 5.804, 2.052], [-5.804, 13.542, 2.052], [1.935, 1.935, 2.052], [-5.804, 5.804, 2.052], [-5.804, 9.673, 2.052], [-1.935, 3.869, 3.42], [-1.935, 7.738, 3.42], [-9.673, 11.608, 3.42], [1.935, 3.869, 3.42], [-5.804, 7.738, 3.42], [-5.804, 11.608, 3.42], [0.0, 0.0, 4.788], [0.0, 3.869, 4.788], [-7.738, 7.738, 4.788], [-7.738, 11.608, 4.788], [-3.869, 3.869, 4.788], [-3.869, 7.738, 4.788], [0.022, 1.942, 6.13], [-0.027, 5.813, 6.13], [-7.735, 9.661, 6.18], [-7.672, 13.539, 6.112], [-3.929, 5.8, 6.174], [-3.894, 9.68, 6.228], [-9.596, 13.542, 7.436], [-1.944, 1.977, 7.458], [-1.97, 5.782, 7.498], [-5.795, 13.541, 7.561], [-5.849, 9.654, 7.633], [-5.832, 5.825, 7.647], [2.05, 3.892, 8.725], [-9.656, 11.664, 8.846], [-2.0, 7.663, 8.895], [-1.849, 3.862, 8.888], [-5.92, 11.635, 8.99], [-5.841, 7.753, 9.134], [0.239, 3.458, 10.1], [-0.001, 7.484, 10.105], [0.026, 0.508, 10.132], [-4.054, 11.272, 10.399], [-7.879, 11.947, 10.359], [-3.767, 7.66, 10.537], [-3.93, 5.416, 11.581], [0.483, 5.65, 11.54], [-7.856, 14.047, 11.542], [-5.814, 9.263, 11.819], [-1.52, 4.136, 12.248], [-2.597, 9.87, 12.36], [-7.893, 10.679, 12.431], [-5.871, 12.438, 12.963], [-9.486, 12.704, 13.079], [2.378, 4.499, 13.094], [-0.506, 7.36, 13.442], [-3.784, 7.281, 13.459], [0.254, 2.832, 13.852], [-2.251, 5.413, 14.354], [-4.622, 9.837, 14.177], [-7.189, 14.419, 14.211], [-6.452, 7.961, 15.068], [-8.632, 10.465, 15.141], [-1.854, 3.18, 15.535], [0.404, 0.974, 15.659], [-4.286, 5.548, 15.929], [-5.554, 11.19, 16.311], [-7.987, 13.323, 16.39], [1.219, 3.926, 16.282], [-1.124, 6.36, 16.54], [-3.499, 8.781, 16.411], [-7.568, 9.264, 18.01], [-9.893, 11.37, 18.181], [-0.739, 2.021, 18.23], [-3.017, 4.481, 18.517], [-5.416, 6.984, 18.384], [-6.856, 12.211, 19.252], [2.44, 2.835, 19.374], [0.074, 5.021, 19.18], [-2.244, 7.663, 19.211], [-4.557, 10.021, 19.336]]}}, {"contact_face": "(0001)", "contact_strains_percent": [-1.4, -5.1], "area_angstrom2": 44.9, "formula": "Al23P28Sc27", "electron_barrier_eV": 0.17, "hole_barrier_eV": 2.09, "interface_energy_J_per_m2": -1.68, "rough_electron_barriers_at_the_semiconductors_upper_and_lower_faces_from_the_field_in_its_middle_eV": [0.35, -0.02], "depth_of_the_deepest_atom_whose_bonding_differs_from_the_bulks_angstrom": 4.0, "k_mesh": [6, 4, 1], "largest_force_eV_per_angstrom": 0.059, "relaxation_settled": true, "thickest_mixed_layer_angstrom": 2.8, "contact_atoms": 27, "contact_atoms_over_3.6_angstrom_from_the_semiconductors": 10, "structure_from_the_learned_potential": {"lattice_angstrom": [[3.869, 3.869, 0.0], [-7.738, 3.869, 0.0], [-0.313, 0.991, 35.638]], "species": ["Sc", "Sc", "Sc", "Sc", "Sc", "P", "P", "P", "P", "Sc", "Sc", "Sc", "Al", "Al", "P", "P", "P", "Al", "Al", "Al", "P", "P", "P", "Al", "Al", "Al", "P", "P", "P", "Al", "Al", "Al", "P", "P", "P", "Al", "Al", "Al", "P", "P", "P", "Al", "Al", "Al", "P", "P", "P", "Al", "Al", "Al", "P", "P", "P", "Al", "Sc", "Al", "Al", "Sc", "Sc", "Sc", "P", "P", "P", "Sc", "Sc", "Sc", "Sc", "Sc", "Sc", "Sc", "Sc", "Sc", "Sc", "Sc", "Sc", "Sc", "Sc", "Sc"], "cartesian_positions_angstrom": [[-1.239, 3.112, -13.081], [-6.623, 4.701, -13.049], [1.893, 3.889, -12.831], [-3.618, 5.583, -12.843], [-4.178, 2.196, -12.859], [-1.967, 4.749, -11.132], [-5.796, 3.058, -11.144], [-5.608, 5.912, -10.822], [-2.166, 1.843, -10.832], [-0.133, 0.125, -10.002], [0.084, 3.737, -10.019], [-3.873, 3.868, -9.642], [-1.59, 2.014, -8.489], [1.549, 1.86, -8.484], [-1.953, 4.104, -7.62], [-5.785, 3.645, -7.621], [1.937, 3.869, -7.423], [-3.869, 3.87, -6.173], [0.099, -0.016, -6.128], [-0.098, 3.884, -6.129], [-3.869, 5.804, -4.788], [0.0, 1.935, -4.788], [0.0, 5.804, -4.788], [-1.935, 1.935, -3.42], [-1.935, 5.804, -3.42], [-5.804, 5.804, -3.42], [-1.935, 3.869, -2.052], [-5.804, 3.869, -2.052], [1.935, 3.869, -2.052], [0.0, 0.0, -0.684], [0.0, 3.869, -0.684], [-3.869, 3.869, -0.684], [0.0, 1.935, 0.684], [0.0, 5.804, 0.684], [-3.869, 5.804, 0.684], [-1.935, 5.804, 2.052], [1.935, 1.935, 2.052], [-1.935, 1.935, 2.052], [-5.804, 3.869, 3.42], [1.935, 3.869, 3.42], [-1.935, 3.869, 3.42], [0.0, 3.869, 4.788], [-3.869, 3.869, 4.788], [0.0, 0.0, 4.788], [-0.007, 5.826, 6.172], [-3.865, 5.78, 6.166], [-0.002, 1.934, 6.187], [1.972, 1.956, 7.549], [-1.971, 1.92, 7.552], [-1.94, 5.802, 7.545], [-6.152, 3.854, 8.954], [1.924, 3.863, 9.166], [-1.592, 3.89, 8.964], [-3.986, 6.338, 10.26], [-0.014, 1.93, 9.961], [-3.871, 3.896, 9.51], [0.1, 5.315, 10.29], [-5.687, 3.865, 11.803], [1.899, 3.89, 11.963], [-2.045, 3.803, 11.826], [0.051, 1.911, 12.551], [-3.838, 5.987, 12.681], [-0.13, 5.632, 12.7], [-5.29, 5.229, 14.709], [-0.396, 0.34, 14.666], [-2.838, 2.741, 14.805], [-2.048, 5.847, 14.621], [0.15, 3.614, 14.641], [0.76, 1.776, 17.373], [-3.858, 6.399, 17.376], [-1.531, 4.111, 17.367], [1.572, 4.842, 17.334], [-4.653, 3.329, 17.333], [-0.55, 0.476, 20.053], [-5.137, 5.097, 20.06], [-2.852, 2.768, 20.013], [0.256, 3.58, 20.017], [-2.092, 5.92, 20.02]]}, "structure_relaxed_in_r2scan": {"lattice_angstrom": [[3.869, 3.869, 0.0], [-7.738, 3.869, 0.0], [-0.297, 1.01, 35.539]], "species": ["Sc", "Sc", "Sc", "Sc", "Sc", "P", "P", "P", "P", "Sc", "Sc", "Sc", "Al", "Al", "P", "P", "P", "Al", "Al", "Al", "P", "P", "P", "Al", "Al", "Al", "P", "P", "P", "Al", "Al", "Al", "P", "P", "P", "Al", "Al", "Al", "P", "P", "P", "Al", "Al", "Al", "P", "P", "P", "Al", "Al", "Al", "P", "P", "P", "Al", "Sc", "Al", "Al", "Sc", "Sc", "Sc", "P", "P", "P", "Sc", "Sc", "Sc", "Sc", "Sc", "Sc", "Sc", "Sc", "Sc", "Sc", "Sc", "Sc", "Sc", "Sc", "Sc"], "cartesian_positions_angstrom": [[-1.243, 3.089, -13.054], [-6.608, 4.694, -13.042], [1.902, 3.889, -12.81], [-3.606, 5.606, -12.847], [-4.18, 2.168, -12.832], [-1.961, 4.74, -11.165], [-5.826, 3.059, -11.154], [-5.63, 5.934, -10.808], [-2.167, 1.821, -10.813], [-0.13, 0.136, -10.005], [0.055, 3.741, -10.007], [-3.874, 3.872, -9.715], [-1.633, 2.001, -8.492], [1.574, 1.868, -8.491], [-1.947, 4.099, -7.616], [-5.791, 3.649, -7.612], [1.937, 3.865, -7.383], [-3.869, 3.87, -6.2], [0.115, -0.021, -6.136], [-0.113, 3.89, -6.137], [-3.869, 5.804, -4.788], [0.0, 1.935, -4.788], [0.0, 5.804, -4.788], [-1.935, 1.935, -3.42], [-1.935, 5.804, -3.42], [-5.804, 5.804, -3.42], [-1.935, 3.869, -2.052], [-5.804, 3.869, -2.052], [1.935, 3.869, -2.052], [0.0, 0.0, -0.684], [0.0, 3.869, -0.684], [-3.869, 3.869, -0.684], [0.0, 1.935, 0.684], [0.0, 5.804, 0.684], [-3.869, 5.804, 0.684], [-1.935, 5.804, 2.052], [1.935, 1.935, 2.052], [-1.935, 1.935, 2.052], [-5.804, 3.869, 3.42], [1.935, 3.869, 3.42], [-1.935, 3.869, 3.42], [0.0, 3.869, 4.788], [-3.869, 3.869, 4.788], [0.0, 0.0, 4.788], [-0.015, 5.817, 6.153], [-3.857, 5.792, 6.149], [0.003, 1.935, 6.208], [2.008, 1.957, 7.588], [-2.002, 1.923, 7.58], [-1.939, 5.804, 7.557], [-6.15, 3.836, 8.97], [1.921, 3.872, 9.181], [-1.596, 3.909, 8.976], [-4.035, 6.329, 10.252], [-0.004, 1.941, 9.891], [-3.874, 3.897, 9.52], [0.133, 5.329, 10.284], [-5.697, 3.859, 11.789], [1.906, 3.909, 11.949], [-2.042, 3.812, 11.791], [0.061, 1.929, 12.51], [-3.84, 6.037, 12.69], [-0.158, 5.602, 12.714], [-5.274, 5.253, 14.686], [-0.368, 0.347, 14.634], [-2.836, 2.69, 14.79], [-2.062, 5.826, 14.607], [0.142, 3.595, 14.627], [0.745, 1.763, 17.365], [-3.866, 6.381, 17.377], [-1.546, 4.108, 17.376], [1.568, 4.829, 17.307], [-4.657, 3.314, 17.312], [-0.552, 0.469, 19.97], [-5.134, 5.076, 19.975], [-2.841, 2.759, 19.942], [0.264, 3.577, 19.936], [-2.101, 5.914, 19.965]]}}, {"contact_face": "(10-10)", "contact_strains_percent": [4.0, 0.1], "area_angstrom2": 89.8, "formula": "Al48P56Sc51", "electron_barrier_eV": 0.42, "hole_barrier_eV": 1.84, "interface_energy_J_per_m2": -1.68, "rough_electron_barriers_at_the_semiconductors_upper_and_lower_faces_from_the_field_in_its_middle_eV": [0.15, 0.69], "depth_of_the_deepest_atom_whose_bonding_differs_from_the_bulks_angstrom": 5.5, "k_mesh": [4, 4, 1], "largest_force_eV_per_angstrom": 0.086, "relaxation_settled": true, "thickest_mixed_layer_angstrom": 4.5, "contact_atoms": 51, "contact_atoms_over_3.6_angstrom_from_the_semiconductors": 15, "structure_from_the_learned_potential": {"lattice_angstrom": [[3.869, 7.738, 0.0], [-7.738, 7.738, 0.0], [-0.951, -2.516, 36.465]], "species": ["Sc", "Sc", "Sc", "Sc", "Sc", "Sc", "Sc", "Sc", "Sc", "Sc", "P", "P", "P", "P", "P", "P", "P", "Sc", "Sc", "Sc", "Al", "Sc", "Sc", "Sc", "Al", "Al", "P", "P", "P", "P", "P", "P", "Al", "Al", "Al", "Al", "Al", "Al", "Al", "Al", "Al", "P", "P", "P", "P", "P", "P", "Al", "Al", "Al", "Al", "Al", "Al", "P", "P", "P", "P", "P", "P", "Al", "Al", "Al", "Al", "Al", "Al", "P", "P", "P", "P", "P", "P", "Al", "Al", "Al", "Al", "Al", "Al", "P", "P", "P", "P", "P", "P", "Al", "Al", "Al", "Al", "Al", "Al", "P", "P", "P", "P", "P", "P", "Al", "Al", "Al", "Al", "Al", "Al", "P", "P", "P", "P", "P", "P", "Al", "Al", "Al", "Al", "Al", "Sc", "Sc", "Sc", "Sc", "Al", "Sc", "P", "P", "P", "P", "P", "Sc", "Sc", "Sc", "Sc", "P", "Sc", "Sc", "Sc", "Sc", "Sc", "Sc", "P", "Sc", "Sc", "Sc", "Sc", "Sc", "Sc", "Sc", "Sc", "Sc", "Sc", "Sc", "Sc", "Sc", "Sc", "Sc", "Sc", "Sc", "Sc", "Sc", "Sc"], "cartesian_positions_angstrom": [[-2.313, 9.476, -14.348], [-5.322, 7.973, -14.219], [-0.0, 4.644, -13.951], [-4.782, 14.03, -14.195], [-3.228, 3.229, -14.005], [0.316, 7.96, -13.264], [-0.521, 1.601, -13.1], [-2.132, 12.655, -13.347], [-2.641, 6.432, -13.177], [-4.872, 10.919, -13.08], [-6.977, 7.231, -12.49], [-3.654, 8.699, -12.147], [-0.415, 6.074, -11.847], [1.345, 9.249, -11.206], [-3.91, 4.594, -11.862], [-3.844, 12.287, -11.061], [0.776, 3.11, -11.528], [-1.617, 4.095, -10.724], [-1.576, 10.265, -11.333], [-4.935, 6.712, -10.866], [1.469, 4.9, -10.139], [-0.811, -0.484, -10.39], [-0.223, 7.339, -9.637], [-4.807, 10.0, -9.972], [0.96, 9.779, -8.813], [-2.82, 6.055, -8.724], [-1.75, 7.738, -7.383], [1.916, 7.77, -7.795], [-6.391, 8.016, -9.314], [-1.976, 11.832, -7.435], [-1.998, 3.958, -7.736], [-5.773, 11.355, -7.661], [-0.096, -0.008, -6.205], [-0.002, 3.855, -6.256], [0.202, 7.721, -6.132], [-0.007, 11.611, -6.154], [-3.739, 7.711, -6.153], [-3.916, 11.622, -6.149], [-5.333, 6.401, -7.89], [-1.94, 9.744, -8.628], [-5.768, 8.978, -7.266], [0.0, 1.935, -4.788], [0.0, 5.804, -4.788], [0.0, 9.673, -4.788], [-3.869, 5.804, -4.788], [-3.869, 9.673, -4.788], [-3.869, 13.542, -4.788], [-5.804, 5.804, -3.42], [-5.804, 9.673, -3.42], [1.935, 5.804, -3.42], [1.935, 9.673, -3.42], [-1.935, 5.804, -3.42], [-1.935, 9.673, -3.42], [-5.804, 7.738, -2.052], [-5.804, 11.608, -2.052], [1.935, 7.738, -2.052], [-1.935, 3.869, -2.052], [-1.935, 7.738, -2.052], [-1.935, 11.608, -2.052], [0.0, 11.608, -0.684], [-3.869, 7.738, -0.684], [-3.869, 11.608, -0.684], [0.0, 0.0, -0.684], [0.0, 3.869, -0.684], [0.0, 7.738, -0.684], [-3.869, 5.804, 0.684], [-3.869, 9.673, 0.684], [-3.869, 13.542, 0.684], [0.0, 1.935, 0.684], [0.0, 5.804, 0.684], [0.0, 9.673, 0.684], [1.935, 9.673, 2.052], [-1.935, 5.804, 2.052], [-1.935, 9.673, 2.052], [-1.935, 13.542, 2.052], [-5.804, 9.673, 2.052], [1.935, 5.804, 2.052], [-1.935, 3.869, 3.42], [-1.935, 7.738, 3.42], [-1.935, 11.608, 3.42], [-5.804, 7.738, 3.42], [-5.804, 11.608, 3.42], [1.935, 7.738, 3.42], [0.0, 0.0, 4.788], [0.0, 3.869, 4.788], [0.0, 7.738, 4.788], [-3.869, 3.869, 4.788], [-3.869, 7.738, 4.788], [-3.869, 11.608, 4.788], [-0.006, 1.931, 6.177], [-0.046, 5.814, 6.206], [0.045, 9.665, 6.18], [-3.931, 5.804, 6.181], [-3.826, 9.67, 6.131], [-3.842, 13.543, 6.167], [-5.758, 9.519, 7.451], [-2.026, 5.8, 7.553], [1.95, 5.851, 7.482], [-1.901, 9.67, 7.478], [-1.912, 1.953, 7.578], [-5.826, 5.834, 7.614], [-5.7, 11.522, 8.71], [-2.152, 7.804, 8.944], [2.086, 7.74, 8.96], [-1.911, 11.551, 8.935], [-2.099, 3.908, 9.042], [-5.912, 7.735, 9.015], [-0.051, 7.22, 9.652], [0.09, 4.295, 9.807], [-3.888, 11.782, 10.224], [-4.047, 7.299, 10.416], [-4.524, 4.765, 10.721], [-6.048, 9.533, 10.92], [-1.967, 1.956, 10.876], [-1.713, 5.522, 11.511], [1.964, 6.229, 11.344], [-3.002, 13.736, 11.738], [-1.818, 9.665, 11.191], [-0.109, 7.706, 12.014], [-0.335, 0.473, 12.268], [0.516, 3.976, 12.197], [-3.949, 8.688, 12.362], [-3.558, 3.469, 12.482], [-4.563, 11.475, 12.902], [-4.532, 6.162, 13.325], [1.36, 8.862, 13.862], [-1.887, 7.68, 13.856], [-3.57, 11.721, 15.268], [0.579, 2.048, 14.162], [-4.172, 14.242, 14.393], [0.511, 5.773, 14.229], [-2.1, 4.333, 14.59], [-4.221, 9.264, 14.896], [-1.217, 10.82, 14.69], [-5.819, 7.375, 15.29], [-5.745, 11.616, 16.594], [-0.255, 8.348, 16.55], [-2.346, 13.145, 16.921], [-1.092, 2.262, 16.726], [-3.375, 6.801, 16.545], [-2.907, 10.093, 17.499], [2.47, 6.922, 17.552], [-3.636, 3.723, 17.554], [-6.02, 8.543, 17.581], [-0.647, 5.32, 17.471], [-4.132, 12.354, 19.496], [1.325, 9.177, 19.556], [-4.763, 6.155, 19.474], [0.51, 3.058, 19.511], [-1.74, 7.685, 19.425], [-1.362, 10.804, 20.357], [-7.534, 7.694, 20.386], [-2.129, 4.543, 20.395], [-4.503, 9.268, 20.378], [0.922, 6.146, 20.427]]}, "structure_relaxed_in_r2scan": {"lattice_angstrom": [[3.869, 7.738, 0.0], [-7.738, 7.738, 0.0], [-1.029, -2.465, 36.509]], "species": ["Sc", "Sc", "Sc", "Sc", "Sc", "Sc", "Sc", "Sc", "Sc", "Sc", "P", "P", "P", "P", "P", "P", "P", "Sc", "Sc", "Sc", "Al", "Sc", "Sc", "Sc", "Al", "Al", "P", "P", "P", "P", "P", "P", "Al", "Al", "Al", "Al", "Al", "Al", "Al", "Al", "Al", "P", "P", "P", "P", "P", "P", "Al", "Al", "Al", "Al", "Al", "Al", "P", "P", "P", "P", "P", "P", "Al", "Al", "Al", "Al", "Al", "Al", "P", "P", "P", "P", "P", "P", "Al", "Al", "Al", "Al", "Al", "Al", "P", "P", "P", "P", "P", "P", "Al", "Al", "Al", "Al", "Al", "Al", "P", "P", "P", "P", "P", "P", "Al", "Al", "Al", "Al", "Al", "Al", "P", "P", "P", "P", "P", "P", "Al", "Al", "Al", "Al", "Al", "Sc", "Sc", "Sc", "Sc", "Al", "Sc", "P", "P", "P", "P", "P", "Sc", "Sc", "Sc", "Sc", "P", "Sc", "Sc", "Sc", "Sc", "Sc", "Sc", "P", "Sc", "Sc", "Sc", "Sc", "Sc", "Sc", "Sc", "Sc", "Sc", "Sc", "Sc", "Sc", "Sc", "Sc", "Sc", "Sc", "Sc", "Sc", "Sc", "Sc"], "cartesian_positions_angstrom": [[-2.242, 9.464, -14.421], [-5.319, 7.936, -14.313], [0.007, 4.642, -13.966], [-4.749, 13.936, -14.19], [-3.192, 3.13, -13.984], [0.453, 7.809, -13.211], [-0.482, 1.553, -13.165], [-2.035, 12.626, -13.475], [-2.775, 6.352, -13.385], [-4.847, 10.902, -13.163], [-6.912, 7.218, -12.522], [-3.641, 8.7, -12.269], [-0.793, 6.165, -11.855], [1.42, 9.232, -11.216], [-3.878, 4.554, -11.865], [-3.679, 12.28, -11.244], [0.786, 3.171, -11.612], [-1.586, 4.06, -10.74], [-1.674, 10.354, -11.394], [-4.876, 6.76, -10.981], [1.49, 5.404, -11.53], [-0.684, -0.515, -10.385], [-0.146, 7.341, -9.667], [-4.927, 10.272, -9.975], [1.066, 9.73, -8.812], [-2.682, 6.017, -8.775], [-1.739, 7.779, -7.424], [1.917, 7.692, -7.798], [-6.226, 8.073, -9.368], [-1.959, 11.886, -7.444], [-1.985, 3.929, -7.702], [-5.755, 11.24, -7.577], [-0.118, 0.007, -6.186], [0.026, 3.842, -6.248], [0.194, 7.714, -6.149], [-0.003, 11.616, -6.165], [-3.708, 7.707, -6.161], [-3.91, 11.613, -6.152], [-5.167, 6.421, -8.014], [-1.851, 9.804, -8.664], [-5.843, 8.887, -7.221], [0.0, 1.935, -4.788], [0.0, 5.804, -4.788], [0.0, 9.673, -4.788], [-3.869, 5.804, -4.788], [-3.869, 9.673, -4.788], [-3.869, 13.542, -4.788], [-5.804, 5.804, -3.42], [-5.804, 9.673, -3.42], [1.935, 5.804, -3.42], [1.935, 9.673, -3.42], [-1.935, 5.804, -3.42], [-1.935, 9.673, -3.42], [-5.804, 7.738, -2.052], [-5.804, 11.608, -2.052], [1.935, 7.738, -2.052], [-1.935, 3.869, -2.052], [-1.935, 7.738, -2.052], [-1.935, 11.608, -2.052], [0.0, 11.608, -0.684], [-3.869, 7.738, -0.684], [-3.869, 11.608, -0.684], [0.0, 0.0, -0.684], [0.0, 3.869, -0.684], [0.0, 7.738, -0.684], [-3.869, 5.804, 0.684], [-3.869, 9.673, 0.684], [-3.869, 13.542, 0.684], [0.0, 1.935, 0.684], [0.0, 5.804, 0.684], [0.0, 9.673, 0.684], [1.935, 9.673, 2.052], [-1.935, 5.804, 2.052], [-1.935, 9.673, 2.052], [-1.935, 13.542, 2.052], [-5.804, 9.673, 2.052], [1.935, 5.804, 2.052], [-1.935, 3.869, 3.42], [-1.935, 7.738, 3.42], [-1.935, 11.608, 3.42], [-5.804, 7.738, 3.42], [-5.804, 11.608, 3.42], [1.935, 7.738, 3.42], [0.0, 0.0, 4.788], [0.0, 3.869, 4.788], [0.0, 7.738, 4.788], [-3.869, 3.869, 4.788], [-3.869, 7.738, 4.788], [-3.869, 11.608, 4.788], [-0.007, 1.93, 6.174], [-0.046, 5.808, 6.193], [0.056, 9.669, 6.175], [-3.926, 5.798, 6.169], [-3.825, 9.673, 6.119], [-3.84, 13.546, 6.154], [-5.757, 9.524, 7.449], [-2.022, 5.774, 7.54], [1.954, 5.831, 7.471], [-1.898, 9.668, 7.473], [-1.912, 1.925, 7.597], [-5.828, 5.841, 7.609], [-5.667, 11.527, 8.684], [-2.163, 7.771, 8.873], [2.074, 7.69, 8.946], [-1.901, 11.553, 8.918], [-2.055, 3.901, 9.059], [-5.89, 7.753, 8.995], [-0.084, 7.254, 9.73], [0.163, 4.35, 9.838], [-3.866, 11.817, 10.201], [-3.989, 7.281, 10.395], [-4.4, 4.692, 10.643], [-6.049, 9.467, 10.994], [-2.153, 1.862, 10.796], [-1.563, 5.391, 11.686], [2.018, 6.324, 11.475], [-2.951, 13.739, 11.773], [-1.736, 9.705, 11.19], [-0.088, 7.741, 12.038], [-0.357, 0.614, 12.316], [0.766, 4.07, 12.211], [-3.888, 8.694, 12.311], [-3.504, 3.493, 12.51], [-4.419, 11.504, 12.901], [-4.456, 6.147, 13.218], [1.375, 8.912, 13.894], [-1.887, 7.677, 13.881], [-3.616, 11.677, 15.338], [0.511, 2.245, 14.172], [-4.103, 14.31, 14.453], [0.513, 5.802, 14.282], [-2.162, 4.383, 14.716], [-4.277, 9.236, 14.82], [-1.276, 10.894, 14.658], [-5.67, 7.221, 15.287], [-5.806, 11.65, 16.663], [-0.302, 8.383, 16.57], [-2.382, 13.096, 17.018], [-1.138, 2.312, 16.751], [-3.36, 6.748, 16.599], [-2.97, 10.033, 17.487], [2.38, 6.998, 17.561], [-3.671, 3.667, 17.6], [-6.122, 8.53, 17.476], [-0.679, 5.366, 17.522], [-4.221, 12.337, 19.547], [1.289, 9.18, 19.635], [-4.753, 6.171, 19.501], [0.472, 3.036, 19.511], [-1.774, 7.713, 19.424], [-1.431, 10.818, 20.297], [-7.554, 7.687, 20.318], [-2.148, 4.536, 20.381], [-4.568, 9.251, 20.304], [0.879, 6.135, 20.427]]}}], "notes_on_the_results": {"notes": ["in cells 1, 2 and 3 the two interfaces together are rich in the semiconductor's anions, as the search could choose among a face's endings and add atoms; a real contact with fewer to draw on could have another barrier", "at electron barriers under 0.04 eV the Fermi level is inside r²SCAN's own conduction band, whose electrons may hold the barrier up", "in all of its cells the two crystals have mixed, so the interface isn't abrupt: the barrier there is that of the mixed layer found, and not of the contact's own crystal and face, and the interface energy includes the heat of that reaction, as far as this thin cell and short search let it go", "the search could add or remove atoms at the chemical potentials given, as if from a reservoir, and the interface energy includes what that gained; had the two crystals been their only source, with pure elements left over, the same cells would give −1.08 J/m², or less if those elements reacted in turn"]}, "run_times": ["structure search with the learned potential PET-MAD, 4 runs (78 to 161 atoms): 400 to 1,083 s each on 16 vCPUs (AMD EPYC).", "r²SCAN relaxation in our DFT code, 3 runs (78 to 161 atoms): 56 to 221 s each on 16 vCPUs (AMD EPYC).", "r²SCAN single point in our DFT code (161 atoms): 691 s on 16 vCPUs (AMD EPYC).", "r²SCAN single point in our DFT code, 2 runs (78 to 155 atoms): 55 to 172 s each on 16 vCPUs (AMD EPYC)."]}